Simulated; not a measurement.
{"formula": "MgPd2Si", "space_group": "Pnma", "property": "Bader charges", "method": {"name": "r²SCAN, with Bader's analysis of the density", "program": "our DFT code", "known_error": "In our tests on over 100 crystals, our DFT code's and VASP's mean charges of an element differed by 0.01 e in the median, and by about 0.3 e at most, in perchlorates, where our DFT code's match a calculation with all the electrons."}, "notes": ["A Bader charge is not an oxidation state: in a salt it's usually smaller, and in an alloy it also counts how the atoms share the space.", "Our own script averages the atoms' charges, and gives any maximum of the density on a bond between two like atoms of a non-metal or metalloid to those atoms.", "Electrons between the atoms, as in an electride, count as an atom's unless the density has a maximum there."], "caution": "The crystal's structure or ground state is in some doubt; see the notes after the results.", "structure": {"cell": {"a": 6.696, "b": 6.992, "c": 5.34}, "sites": [["Mg", "4c", -0.0003, 0.25, 0.093], ["Pd", "8d", 0.1726, 0.5488, 0.3562], ["Si", "4c", 0.1193, 0.25, 0.5857]], "relaxed_in": "r²SCAN", "starting_structure": "a calculated one from the Alexandria database"}, "values": {"mean_charges_e": {"Mg": 1.62, "Pd": -0.94, "Si": 0.25}, "mean_basin_volumes_Å3": {"Mg": 6.0, "Pd": 21.2, "Si": 14.1}}, "ground_state": {"method": "r²SCAN", "program": "our DFT code", "energy_above_hull_meV_per_atom": 15, "magnetic_order": "none"}, "notes_on_the_results": {"notes": ["The remaining notes are on the crystal's structure and ground state.", "The crystal lies 15 meV per atom above another structure of this formula, one from OQMD in space group Cmcm."]}, "run_times": {"this_property": ["Our DFT code, r²SCAN single point with Bader charges (16 atoms, 350 k-points): 14 s on 16 vCPUs (AMD EPYC)."]}}